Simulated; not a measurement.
{"formula": "Tb2S3", "space_group": "Pnma", "property": "point defect", "of": {"defect": "Ca on Tb's site", "site": ["Tb", "4c", 0.1919, 0.25, 0.504]}, "method": {"name": "r²SCAN supercell at one k-point, searched from several starting structures in PBEsol, corrected for its size, and set against HSE06's band edges", "program": "VASP 6.6.1, with our DFT code for the band edges and the permittivity, and pydefect 0.10.1 for the correction", "known_error": "Twenty-four acceptors' levels were 0.26 eV from measured ones on average, and mostly too deep; formation energies were 0.5 eV off for Schottky and Frenkel pairs, nearly all in halides, and a like calculation of neutral oxygen vacancies was 0.8 eV off."}, "notes": ["Aligned by the mean electrostatic potential, HSE06's valence-band top lies 0.35 eV below r²SCAN's, and its conduction-band bottom 0.08 eV above r²SCAN's, whose gap is 0.90 eV with the supercell's settings. The 4f electrons of Tb are held in the core, so any band edge, level or trapping that they would bring is left out. Unless it is said below, a deep level stays put while those edges move, so its depth changes by that edge's shift.", "This Ca has no valence electron left to give once the defect's charge is −1, so at +1 the further holes are on the host's atoms. Only the nearest neighbours are listed, so longer bonds may be left out.", "The remaining notes are on the crystal's structure and ground state.", "Tb is calculated as trivalent, with its 4f electrons held in the core, so their moment and levels are left out. Its PAW file is pslibrary's, regenerated with an added f projector that was set by agreement with VASP."], "caution": "Some of these results are doubtful; see the notes after them.", "structure": {"cell": {"a": 10.676, "b": 3.886, "c": 10.503}, "sites": [["Tb", "4c", 0.01, 0.25, 0.1866], ["Tb", "4c", 0.1919, 0.25, 0.504], ["S", "4c", 0.1193, 0.25, 0.9444], ["S", "4c", 0.2724, 0.25, 0.1961], ["S", "4c", 0.454, 0.25, 0.8731]], "relaxed_in": "r²SCAN", "starting_structure": "a calculated one from the Materials Project"}, "values": {"host_band_gap_eV": 1.32, "stable_charges": [1, -1], "further_charges_may_be_stable": true, "transition_levels": [{"charges": "+1/-1", "above_valence_band_eV": 0.24, "below_conduction_band_eV": 1.08}], "formation_energy_with_fermi_level_at_valence_band_top_eV": {"+1": 0.79, "-1": 1.27}, "formation_energy_with_fermi_level_in_mid_gap_eV": 0.61, "growth_for_these_energies": {"favours_the_defect": "most", "chemical_potentials_from_elements_at_0_K_eV": {"Ca": -4.88, "Tb": -5.96}, "in_equilibrium_with": ["solid TbS₂ from the Materials Project", "solid CaS from the Materials Project"]}}, "ground_state": {"method": "r²SCAN", "program": "our DFT code", "energy_above_hull_meV_per_atom": 0, "magnetic_order_without_4f_moments": "none"}, "notes_on_the_results": {"notes": ["Charges from +1 to −1 were calculated, in a supercell of 60 atoms whose images lie 10.5 Å apart. There, at one mean-value k-point, away from Γ, VASP relaxed ten defect structures with PBEsol, and then, with r²SCAN, the best at each charge that the defect held. A relaxation stops, often at its first step in the second functional, once it is predicted to gain under 4 meV more in the first or 8 meV in the second, and that gain is counted. One that runs out of steps may have up to 50 meV left. The size correction (after Kumagai and Oba) uses a static permittivity of 16.9 to 18.4 by axis. Of two sites it is on the one that is lowest at a charge of −1, by 0.07 eV in PBEsol. Its other charges were started only there, and on another site its levels may differ.", "The level (+1/−1) takes more than one electron at once, but there the charge 0 lies 0.05 eV higher with its hole self-trapped (and its self-interaction taken out), so near that a negative U isn't shown.", "At a charge of −1, it has 7 S at 2.86 to 2.95 Å, where Tb had 8 S at 2.83 to 3.35 Å (of which 1 S is now 3.56 Å away). At a charge of +1, it has 8 S at 2.75 to 3.35 Å, where Tb had 8 S at 2.83 to 3.35 Å, and two S have formed a bond of 2.14 Å.", "The following capture's numbers are only for information, and aren't settled, since one of its two states is never stable. At a charge of 0 the defect can capture an electron from the conduction-band bottom, which frees 1.13 eV. The atoms then move, by 2.8 amu^½ Å in mass-weighted distance, and give 0.52 eV to phonons, so the emission peaks at 0.61 eV. Of that relaxation, 0.14 eV is the correction for the cell's size, mostly for the ions' polarisation beyond it. The motion and its forces are only those within the cell. By the forces that set off that motion, the phonons' mean energy is 31 meV, and so the Huang–Rhys factor is 17. That makes the band 0.30 eV wide at half its height in the cold, and 0.41 eV at 300 K. The two states' parabolas cross 0.18 eV up, which is the classical barrier to capture without light. Any error in HSE06's gap passes into these energies. This capture is at the level (0/−1), 0.19 eV above the valence-band top and 1.13 eV below the conduction-band bottom. That isn't among the levels above, since the state at a charge of 0 misses being stable by 0.05 eV where it comes nearest. In that state the hole traps itself. It is shared by two S, which close from 3.06 to 2.81 Å and hold 31% and 18% of its orbital.", "With the Fermi level at the valence-band top, the formation energy is 1.08 eV at a charge of 0. By these runs that charge is never stable.", "With the Fermi level less than 0.05 eV below the conduction-band bottom its energy is below zero, so it would form until it had pushed the Fermi level back.", "The remaining notes are on the crystal's structure and ground state.", "At its size, the gap in r²SCAN is typically 20 to 40% too narrow, by our tests, and can be under half the real one."]}, "run_times": {"this_property": ["Our DFT code, r²SCAN single point (20 atoms, 24 k-points): 10 s on 4 vCPUs (AMD EPYC).", "Our DFT code, HSE06 single point (20 atoms, 32 k-points): 84 s on 32 vCPUs (AMD EPYC).", "Our DFT code, r²SCAN single point with band energies (20 atoms, 48 k-points, bands at 4 k-points): 20 s on 4 vCPUs (AMD EPYC).", "Our DFT code, r²SCAN DFPT Γ-point phonons, permittivity and Born charges with their ground state (20 atoms, 72 k-points, 432-point k-mesh for the field's response in a reduced basis): 13 min on 16 vCPUs (AMD EPYC).", "pydefect, finite-size charge corrections, 17 runs: 2 to 4 s each on 4 vCPUs (AMD EPYC), summing to 51 s.", "Its runs, timed or not, include those on the perfect crystal, and any on an element, but not those behind its hull of competing phases."]}}